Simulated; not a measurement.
{"formula": "SrPuI4", "space_group": "C2/m", "property": "orbital make-up of the electronic states", "method": {"name": "r²SCAN+rVV10, with Löwdin's projections of the states", "program": "our DFT code", "known_error": "In our tests on 61 crystals, our DFT code and VASP agreed within 0.05 eV on a centre and 1 point on a share nine times in ten, but another choice of orbitals often changes a share by 10 to 60% of itself, and typically moves a centre by 0.1 eV, or by 0.3 for an early metal's d and 0.7 for a metal's p."}, "notes": ["Our DFT code projects the states on free atoms' orbitals, made orthogonal by Löwdin's method, and our own script averages over energy, so counts and shares are approximate.", "A shell's centre is the mean energy of the middle 80% of its filled states, over all its element's atoms, and its marks are the means around their 10% and 90% points. Its count includes its share of the bonds, so a formally empty shell has one too.", "Energies are from the Fermi level, and states are counted down to −12 eV, or −17 for Pu 6d and I 5p. A shell may have gaps between its marks, so its centre is a mean and needn't be a level. Weight in a distant band can pull a mark far out, and the centre too.", "In reality the 5f states of Pu are much changed by spin–orbit coupling and by correlation, which are left out, so their figures are only a rough guide.", "Densities of states are of both spins, and are converged to about 5%, except beside narrow peaks and in dips. Those at the Fermi level are averaged over about 0.1 eV, so beside a steep edge they take in its tail.", "The rest of the states lies in shells that aren't named, such as most elements' outer s, or in no orbital, as between the atoms. Most metals' empty p shells aren't projected on, so their neighbours' counts and shares take in part of that weight.", "The empty d shell of Sr is projected on for the shares, and not for the counts.", "The d shells of Sr and Pu are wide enough to take in part of the neighbours' states, so their weight in the filled states and at the Fermi level can be too high.", "These states are calculated without spin–orbit coupling, which would split I 5p.", "The remaining notes are on the crystal's structure and ground state.", "A partly filled 5f shell has several states in r²SCAN, and a calculation can end in one that is up to 0.1 eV per atom above the lowest, with another gap and another ranking of the magnetic orders. In our tests, r²SCAN's volumes for metals with moments on plutonium ran from 6% too small to 10% too large. In our tests, r²SCAN put plutonium's dihalides, Pu₂Cl₅ and Pu₂Br₅ 50 to 150 meV per atom below mixtures of the metal and the trihalide. That is doubtful, since a study of the phase diagram of Pu and PuCl₃ found no lower chloride (Los Alamos report LADC-5728).", "The ground state's moments on plutonium are the spins alone, without the orbital moments that spin–orbit coupling brings. The real moments on plutonium, and their order, may be quite different, and in many such metals they vanish.", "DFT can miss strong correlation in the 5f bands of plutonium, so the real states at the Fermi level may be quite different.", "Without a U, r²SCAN+rVV10 can turn an insulating oxide or halide with moments into a metal.", "r²SCAN+rVV10 can give a metal moments that are too large, or that the real one lacks, and can choose the wrong order."], "caution": "Some of these results are doubtful; see the notes after them.", "values": {"filled_shells": {"Pu 6d": {"electrons_per_atom": 1.6, "centre_eV": null, "lower_mark_eV": null, "upper_mark_eV": -3.7}, "Pu 5f": {"electrons_per_atom": 6.0, "centre_eV": -0.49, "lower_mark_eV": -1.0, "upper_mark_eV": -0.1}, "I 5p": {"electrons_per_atom": 5.4, "centre_eV": -4.67, "lower_mark_eV": -5.5, "upper_mark_eV": -4.0}}, "states_at_the_fermi_level_per_eV_per_atom": 0.099, "mean_states_per_eV_per_atom_in_ranges_from_the_fermi_level": {"−1.5 to 0 eV": 0.67, "−0.3 to 0 eV": 1.67, "0 to 0.3 eV": 0.075, "0 to 1.5 eV": 0.55}, "shares_at_the_fermi_level_percent": {"Pu 5f": 92, "Pu 6d": 4, "I 5p": 2, "Sr 4d": 1, "the rest": 1}, "states_at_the_fermi_level_per_eV_per_atom_of_its_element": {"Sr 4d": 0.007, "Pu 6d": 0.024, "Pu 5f": 0.55, "I 5p": 0.003}}, "structure": {"cell": {"a": 14.219, "b": 4.645, "c": 8.128, "beta": 101.02}, "sites": [["Sr", "2a", 0, 0, 0], ["Pu", "2d", 0, 0.5, 0.5], ["I", "4i", 0.1289, 0, 0.3798], ["I", "4i", 0.3693, 0, 0.1284]], "relaxed_in": "r²SCAN+rVV10", "starting_structure": "a calculated one from the Alexandria database"}, "ground_state": {"method": "r²SCAN+rVV10", "program": "our DFT code", "energy_above_hull_meV_per_atom": 58, "magnetic_order": "ferromagnetic", "kind_of_order_is_decided_in_this_method": false}, "notes_on_the_results": {"notes": ["Part of Pu 6d lies far down, among the s bands, which pull its lower mark down to −14.8 eV, and can pull its centre too, which comes out at −6.48 eV, so neither is given as a value.", "Averaged over about 0.1 eV, the curve that gives the ranges' means has 0.286 at its own Fermi level, so the figures at the Fermi level depend much on how the states are smeared and sampled.", "Within 1.5 eV of the Fermi level the density of states, per eV and atom and averaged over about 0.1 eV, is highest (2.24) at −0.20 eV. It stays above half of that from −0.28 to −0.08 eV. Unaveraged, it is under 0.002, as in a gap or a very light band, from about −3.52 to −0.93 eV.", "The remaining notes are on the crystal's structure and ground state.", "The crystal lies 58 meV per atom above another structure of this formula, one built by analogy in space group C2/c.", "The magnetic order is undecided, since the lowest states are too close to rank with confidence.", "Spin–orbit coupling takes the ground state's density of states at the Fermi level from 0.10 to 0.16 per eV per atom."]}, "run_times": {"this_property": ["Our DFT code, r²SCAN+rVV10 single point with density of states, 2 runs (6 atoms, 320 k-points, 2,025-point k-mesh for the density of states, spin-polarised): 3.0 to 4.5 min each on 16 vCPUs (Intel Xeon).", "Of these, the runs added for the analysis of the shells (methods run: r²SCAN+rVV10) used 73 vCPU-minutes.", "Of these, the runs added for the analysis of the Fermi level (methods run: r²SCAN+rVV10) used 48 vCPU-minutes.", "A calculation may also rest on runs that weren't added for it."]}}